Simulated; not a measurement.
{"formula": "HoPt3", "space_group": "Pm-3m", "property": "Bader charges", "method": {"name": "r²SCAN, with Bader's analysis of the density", "program": "our DFT code", "known_error": "In our tests on ten compounds of lanthanides with 4f in the core, our DFT code's charge on the lanthanide was 0.03 to 0.08 e higher than VASP's, and no other element's differed by more."}, "notes": ["A Bader charge is not an oxidation state: in a salt it's usually smaller, and in an alloy it also counts how the atoms share the space.", "Our own script averages the atoms' charges, and gives any maximum of the density on a bond between two like atoms of a non-metal or metalloid to those atoms.", "Electrons between the atoms, as in an electride, count as an atom's unless the density has a maximum there.", "The values leave out spin–orbit coupling.", "The remaining notes are on the crystal's structure and ground state.", "Ho is calculated as trivalent, with its 4f electrons held in the core, so their moment and levels are left out. Its PAW file is pslibrary's, regenerated with an added f projector that was set by agreement with VASP.", "The ground state's values with spin–orbit coupling are our DFT code's without it, plus the changes that VASP finds in r²SCAN, since our DFT code can't add it with our PAW files that hold 4f electrons in the core."], "structure": {"cell": {"a": 4.076}, "sites": [["Ho", "1a", 0, 0, 0], ["Pt", "3c", 0, 0.5, 0.5]], "relaxed_in": "r²SCAN", "starting_structure": "a measured one from the Crystallography Open Database"}, "values": {"mean_charges_e": {"Ho": 1.71, "Pt": -0.57}, "mean_basin_volumes_Å3": {"Ho": 12.7, "Pt": 18.3}}, "ground_state": {"method": "r²SCAN", "program": "our DFT code", "energy_above_hull_meV_per_atom": 0, "magnetic_order_without_4f_moments": "none"}, "run_times": {"this_property": ["Our DFT code, r²SCAN single point with Bader charges (4 atoms, 3,456 k-points): 11 s on 4 vCPUs (AMD EPYC)."]}}